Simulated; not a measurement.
{"formula": "H5As3O10", "space_group": "P-1", "property": "effective masses", "method": {"name": "r²SCAN+rVV10 without spin–orbit coupling or phonons, as the bare bands' conductivity masses, averaged over each edge's carriers at 300 K", "program": "The DFT code and BoltzTraP2 26.3.1", "known_error": "We have no test on bands as narrow as its holes', whose masses depend strongly on the functional, and whose real carriers often hop as small polarons, while in our tests the electrons' masses of 12 semiconductors were 8% off HSE06's."}, "notes": ["A carrier's mass is the harmonic mean over directions.", "The distance to the next band is the least at one k-point, among the states within 0.1 eV of the edge.", "Coordinates of k are in the reciprocal axes of the conventional cell.", "The remaining notes are on the crystal's structure and ground state.", "The gap in r²SCAN+rVV10 is typically 20 to 30% too narrow, by our tests."], "values": {"electron_mass_mₑ": 0.54, "electron_masses_by_direction_mₑ": {"at 8° from [1−1−1]": 0.49, "at 23° from [101]": 0.57, "at 18° from [110]": 0.59}, "electron_mass_within_layers_mₑ": 0.54, "electron_density_of_states_mass_mₑ": 0.53, "effective_density_of_conduction_states_at_300_K_per_cm3": 9.8e+18, "conduction_bottom_at": "Γ", "distance_to_the_next_conduction_band_eV": 2.2, "hole_mass_mₑ": 9.3, "hole_masses_by_direction_mₑ": {"at 10° from a": 4.6, "at 7° from [01−1]": 14, "at 19° from [111]": 28}, "hole_mass_within_layers_mₑ": 7.3, "hole_density_of_states_mass_mₑ": 11, "effective_density_of_valence_states_at_300_K_per_cm3": 9.6e+20, "valence_top_at": "near k = (0.07, 0.15, −0.46)", "distance_to_the_next_valence_band_eV": 0.03}, "structure": {"cell": {"a": 4.666, "b": 5.645, "c": 7.128, "alpha": 100.49, "beta": 98.02, "gamma": 100.67}, "sites": [["H", "1a", 0, 0, 0], ["H", "2i", 0.2205, 0.6654, 0.8937], ["H", "2i", 0.439, 0.301, 0.3294], ["As", "1f", 0.5, 0, 0.5], ["As", "2i", 0.1079, 0.2591, 0.7727], ["O", "2i", 0.0004, 0.794, 0.021], ["O", "2i", 0.1817, 0.7349, 0.3979], ["O", "2i", 0.3228, 0.5515, 0.8169], ["O", "2i", 0.3097, 0.1987, 0.3945], ["O", "2i", 0.334, 0.0633, 0.7229]], "relaxed_in": "r²SCAN+rVV10", "starting_structure": "a measured one from the Crystallography Open Database"}, "ground_state": {"method": "r²SCAN+rVV10", "program": "dft", "energy_above_hull_meV_per_atom": 0, "magnetic_order": "none"}, "run_times": {"this_property": ["r²SCAN+rVV10 single point with band energies, 5 runs (18 atoms, 60 k-points): from 9 s (bands at 195 k-points) to 13 s (bands at 320 k-points) on 16 vCPUs (AMD EPYC), summing to 56 s.", "r²SCAN+rVV10 single point with band energies (18 atoms, 60 k-points, bands at 1 k-point): 10 s on 4 vCPUs (AMD EPYC).", "BoltzTraP2, band interpolation and Boltzmann transport (18 atoms, 5 bands, 629 irreducible k-points): 14 s on 4 vCPUs (AMD EPYC).", "Together these used 17 vCPU-minutes."]}}